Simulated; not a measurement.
{"formula": "Hg3TeSe2", "space_group": "Cc", "property": "surface energy and work function", "of": {"face": "(0 1 0)", "termination": "HgTeSe, with Hg at 0.14 Å beneath it as cut"}, "method": {"name": "r²SCAN+rVV10 on a slab", "program": "dft"}, "notes": ["The cut breaks 3.6 Hg–Se (2.68 Å) and 3.6 Hg–Te (2.82 Å) bonds per nm², for the two new faces together.", "The slab is bare and stoichiometric. A learned potential (PET-OMat) chose its cut and starting positions, from which r²SCAN+rVV10 relaxed it.", "The values leave out spin–orbit coupling."], "caution": "Some of these results are doubtful; see the notes after them.", "values": {"surface_energy_J_per_m2": null, "work_function_eV": null}, "structure": {"cell": {"a": 7.675, "b": 13.309, "c": 7.677, "beta": 109.43}, "sites": [["Hg", "4a", 0, 0.0819, 0], ["Hg", "4a", 0.0135, 0.2422, 0.5057], ["Hg", "4a", 0.0156, 0.4063, 0.0232], ["Te", "4a", 0.3869, 0.0848, 0.1356], ["Se", "4a", 0.3833, 0.2556, 0.6355], ["Se", "4a", 0.3836, 0.4178, 0.1322]], "relaxed_in": "r²SCAN+rVV10", "starting_structure": "a calculated one from the Alexandria database", "slab": {"atoms": 24, "thickness_A": 13.3, "surface_cell": {"a": 7.67, "b": 7.68, "gamma": 70.6}}}, "ground_state": {"method": "r²SCAN+rVV10", "program": "dft", "energy_above_hull_meV_per_atom": 21, "magnetic_order": "none"}, "notes_on_the_results": {"notes": ["More than 3.5 Å below the face, neighbouring atoms move 0.7 Å against each other as the slab relaxes, so it may no longer be a piece of this crystal. So its figures are unreliable, and none is given as a value.", "The remaining notes are on the crystal's structure and ground state.", "The ground state's bands, in r²SCAN+rVV10, touch or overlap only slightly, and that functional can close a real gap."], "on_the_method": {"known_error": "None applies, since it gives no value."}}, "run_times": {"this_property": ["The learned potential PET-OMat, first guess at the structure, which DFT may not use (12 atoms): 8 s on 4 vCPUs (Intel Xeon).", "The learned potential PET-OMat, screening and relaxations of candidate slabs, 3 runs (at most 112 atoms): from 76 s (1 face) to 4.5 min (14 faces) on 16 vCPUs, summing to 7.4 min.", "r²SCAN+rVV10 relaxation in a fixed cell (24 atoms, 25 k-points, cell with vacuum, 9 steps): 1.7 min on 16 vCPUs (AMD EPYC).", "r²SCAN+rVV10 single point, 2 runs: 68 s (12 atoms, 640 k-points) and 1.8 min (24 atoms, 64 k-points, cell with vacuum) on 16 vCPUs (AMD EPYC).", "r²SCAN+rVV10 single point (12 atoms, 704 k-points): 7 s on one H100 GPU.", "r²SCAN+rVV10 relaxation in a fixed cell, 3 runs (24 atoms, 25 k-points, cell with vacuum): from 96 s (7 steps) to 3.5 min (13 steps) on 16 vCPUs (AMD EPYC), summing to 7.1 min.", "r²SCAN+rVV10 single point, 4 runs: from 41 s (12 atoms, 576 k-points) to 1.8 min (24 atoms, 64 k-points, cell with vacuum) on 16 vCPUs (AMD EPYC), summing to 5.5 min.", "r²SCAN+rVV10 single point with band energies, 2 runs (24 atoms, 64 k-points, bands at 20 k-points, cell with vacuum): 1.8 to 1.9 min each on 16 vCPUs (AMD EPYC).", "Together these used 7.6 vCPU-hours and 7 s of an H100.", "These runs were for 4 cuts of its faces together."]}}